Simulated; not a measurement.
{"formula": "HfV14W", "space_group": "Cmmm", "property": "electric field gradients and quadrupole couplings", "method": {"name": "r²SCAN", "program": "dft", "known_error": "In our tests on 74 crystals, none a known magnet or with a U, 83 quadrupole couplings lay typically 10% from the measured ones, but small ones can be far off, and in four salts with nearly degenerate d orbitals Fe's Mössbauer splittings were mostly 1.6 to 3 times too large."}, "notes": ["The gradients are for atoms at rest. Vzz is the tensor's principal value of largest size. A coupling is the size of eQVzz/h, for the isotope's tabulated quadrupole moment Q (Stone, IAEA, INDC(NDS)-0833, 2021). A site's number counts its element's sites in the structure's order.", "Spin–orbit coupling is left out, which can move the gradients at and beside Hf and W. In our tests it moved some heavy elements' by next to nothing, and Bi's in Bi₂Se₃ by over half.", "We haven't compared a gradient at W with measurement, so the known error doesn't cover it.", "The remaining notes are on the crystal's structure and ground state.", "r²SCAN can give a metal moments that are too large, or that the real one lacks, and can choose the wrong order."], "caution": "Some of these results are doubtful; see the notes after them.", "values": {"sites": {"Hf": {"Vzz_1e21_V_per_m2": 11.9, "asymmetry": 0.41, "isotope": "177Hf", "quadrupole_coupling_size_MHz": 969, "highest_NQR_line_MHz": 204}, "V1": {"Vzz_1e21_V_per_m2": 1.13, "asymmetry": 0.24, "Vzz_axis": "along c", "isotope": "51V", "quadrupole_coupling_size_MHz": 1.42, "highest_NQR_line_MHz": 0.302}, "V2": {"Vzz_1e21_V_per_m2": 1.25, "asymmetry": 0.81, "Vzz_axis": "along c", "isotope": "51V", "quadrupole_coupling_size_MHz": 1.57, "highest_NQR_line_MHz": 0.314}, "V3": {"Vzz_1e21_V_per_m2": 2.6, "asymmetry": 0.51, "Vzz_axis": "towards a neighbouring Hf", "isotope": "51V", "quadrupole_coupling_size_MHz": 3.27, "highest_NQR_line_MHz": 0.681}, "V4": {"Vzz_1e21_V_per_m2": -0.88, "asymmetry": 0.51, "Vzz_axis": "at 81° to its shortest bond (to V)", "isotope": "51V", "quadrupole_coupling_size_MHz": 1.1, "highest_NQR_line_MHz": 0.23}, "V5": {"Vzz_1e21_V_per_m2": 0.37, "asymmetry": 0.83, "Vzz_axis": "at 19° to its shortest bond (to V)", "isotope": "51V", "quadrupole_coupling_size_MHz": 0.465, "highest_NQR_line_MHz": 0.092}, "V6": {"Vzz_1e21_V_per_m2": 1.51, "asymmetry": 0.82, "Vzz_axis": "along its bonds to Hf and V", "isotope": "51V", "quadrupole_coupling_size_MHz": 1.89, "highest_NQR_line_MHz": 0.376}, "W": {"Vzz_1e21_V_per_m2": -7.08, "asymmetry": 0.2}}}, "structure": {"cell": {"a": 6.118, "b": 8.648, "c": 8.59}, "sites": [["Hf", "2a", 0, 0, 0], ["V", "2c", 0.5, 0, 0.5], ["V", "2d", 0, 0, 0.5], ["V", "4e", 0.25, 0.25, 0], ["V", "4f", 0.25, 0.25, 0.5], ["V", "8n", 0, 0.2472, 0.26], ["V", "8o", 0.2595, 0, 0.2625], ["W", "2b", 0.5, 0, 0]], "relaxed_in": "r²SCAN", "starting_structure": "a guess, made by putting other elements into a known structure and scaling its cell"}, "ground_state": {"method": "r²SCAN", "program": "dft", "energy_above_hull_meV_per_atom": 57, "magnetic_order": "antiferromagnetic"}, "notes_on_the_results": {"notes": ["At V1, a coarser mesh of k-points changes the gradient by 8%.", "At V4, a coarser mesh of k-points changes the gradient by 6%.", "By Löwdin's projections, V2's d orbitals hold 3.98 electrons, and dxy + dx²−y² − (dxz + dyz)/2 − dz² is −0.01, with z along the axis of Vzz; V3's d orbitals hold 3.96 electrons, and dxy + dx²−y² − (dxz + dyz)/2 − dz² is −0.07, with z along the axis of Vzz; V6's d orbitals hold 3.99 electrons, and dxy + dx²−y² − (dxz + dyz)/2 − dz² is +0.01, with z along the axis of Vzz. These counts move charge from anions to cations, so they compare only between sites with like neighbours, and to about 0.03 electron. A positive imbalance makes Vzz more positive, but uneven p orbitals, which aren't counted, often outweigh it.", "At Hf and W, a coarser mesh of k-points may change the gradient by up to a quarter, or by 0.04 × 10²¹ V/m² where it is small.", "The gradients are those of the magnetic state, whose order, uneven filling of the orbitals or slight distortion can give a site a gradient or an asymmetry that the structure's symmetry forbids. Where it makes a site's atoms differ, the largest is given. Vzz runs from +1.06 to +1.51 at V6. An NQR line leaves out the hyperfine field of that order, which would split it.", "Where the asymmetry is near 1, Vzz's sign and axis say little.", "The remaining notes are on the crystal's structure and ground state.", "In its magnetic order, a distortion shifts atoms by up to 0.03 Å, which is averaged out in the structure that is given."]}, "run_times": {"this_property": ["r²SCAN single point with electric field gradients, 2 runs (32 atoms, spin-polarised): 5.0 min (120 k-points) and 8.9 min (210 k-points) on 16 vCPUs (AMD EPYC).", "r²SCAN single point (32 atoms, 480 k-points, spin-polarised): 47 min on 16 vCPUs (Intel Xeon).", "Together these used 16 vCPU-hours."]}}